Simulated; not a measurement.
{"formula": "NiGe(BO3)2", "space_group": "R-3", "property": "Bader charges", "method": {"name": "r²SCAN+U (U = 2.4 eV on Ni), with Bader's analysis of the density", "program": "our DFT code", "known_error": "In our tests on over 100 crystals, our DFT code's and VASP's mean charges of an element differed by 0.01 e in the median, and by about 0.3 e at most, in perchlorates, where our DFT code's match a calculation with all the electrons."}, "notes": ["A Bader charge is not an oxidation state: in a salt it's usually smaller, and in an alloy it also counts how the atoms share the space.", "Our own script averages the atoms' charges, and gives any maximum of the density on a bond between two like atoms of a non-metal or metalloid to those atoms.", "The remaining notes are on the crystal's structure and ground state.", "In our tests on oxides of divalent Mn or Ni, the gap in r²SCAN with a U was mostly too narrow, by up to 1.8 eV.", "r²SCAN+U can choose the wrong magnetic order, or give one to a crystal that really has none."], "caution": "The crystal's structure or ground state is in some doubt; see the notes after the results.", "values": {"mean_charges_e": {"Ni": 1.42, "Ge": 2.61, "B": 2.43, "O": -1.48}, "mean_basin_volumes_Å3": {"Ni": 8.8, "Ge": 5.9, "B": 1.4, "O": 11.4}}, "structure": {"cell": {"a": 4.568, "c": 14.249}, "sites": [["Ni", "3a", 0, 0, 0], ["Ge", "3b", 0, 0, 0.5], ["B", "6c", 0, 0, 0.2433], ["O", "18f", 0.0209, 0.3111, 0.2447]], "relaxed_in": "r²SCAN+U (U = 2.4 eV on Ni)", "starting_structure": "a calculated one from the Open Quantum Materials Database"}, "ground_state": {"method": "r²SCAN+U", "program": "our DFT code", "energy_above_hull_meV_per_atom": 0, "magnetic_order": "ferromagnetic", "kind_of_order_is_decided_in_this_method": false}, "notes_on_the_results": {"notes": ["The remaining notes are on the crystal's structure and ground state.", "The magnetic order is undecided, since the lowest states are too close to rank with confidence.", "The gap depends on the order: in r²SCAN+U and on the same k-points, another state, with opposed spins and no net moment, has a gap that is 0.15 eV wider."]}, "run_times": {"this_property": ["Our DFT code, r²SCAN+U single point with Bader charges (10 atoms, 8×8×8 k-mesh, spin-polarised): 18 s on 16 vCPUs (AMD EPYC)."]}}